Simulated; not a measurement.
{"formula": "CaY5Te6", "space_group": "C2/m", "property": "relaxed structure and formation energy", "method": {"name": "r²SCAN+rVV10", "program": "dft"}, "notes": ["A learned potential took the relaxation's first steps, and DFT finished it. No distortion of lower symmetry was looked for, except any that an order of spins or orbitals brings, so the crystal may be unstable against one.", "The values with spin–orbit coupling rest on a further run, with no atom moved. All the others leave it out.", "The hull is built from a list of measured and predicted phases of these elements, in the same method. Most of those were relaxed by a learned potential and then loosely by DFT, which in a few left the potential's cell as it was.", "In our tests the cohesive energies of 22 transition metals missed by 0.4 eV per atom on average, and a compound carries its elements' errors in proportion.", "The states at the Fermi level are averaged over about 0.1 eV.", "A label such as Y1 counts that element's sites, in the structure's order.", "The formation energy is relative to fcc Ca, hcp Y (ferromagnetic in r²SCAN+rVV10, unlike the real metal; the moments lower that metal by about 40 meV per Y atom) and trigonal Te.", "Our list of phases has no other structure of this formula, so none was compared."], "structure": {"cell": {"a": 7.538, "b": 13.114, "c": 7.533, "beta": 109.64}, "sites": [["Ca", "2a", 0, 0, 0], ["Y", "2d", 0, 0.5, 0.5], ["Y", "4g", 0, 0.3322, 0], ["Y", "4h", 0, 0.1651, 0.5], ["Te", "4i", 0.2514, 0, 0.7522], ["Te", "8j", 0.2489, 0.3332, 0.7481]], "relaxed_in": "r²SCAN+rVV10", "before_relaxation": {"source": "a calculated one from the Alexandria database", "space_group": "C2/m", "cell": {"a": 7.568, "b": 13.146, "c": 7.619, "beta": 109.4}, "sites": [["Ca", "2a", 0, 0, 0], ["Y", "2d", 0, 0.5, 0.5], ["Y", "4g", 0, 0.3321, 0], ["Y", "4h", 0, 0.1648, 0.5], ["Te", "4i", 0.2519, 0, 0.7524], ["Te", "8j", 0.2486, 0.333, 0.7478]]}}, "values": {"formation_energy_eV_per_atom": -1.601, "energy_above_hull_meV_per_atom": 35, "cohesive_energy_eV_per_atom": 4.85, "band_gap_eV": 0.0, "states_at_fermi_level_per_eV_per_atom": 0.47, "unenhanced_sommerfeld_coefficient_mJ_per_K2_per_mol_of_atoms": 1.12, "density_g_per_cm3": 5.92, "volume_Å3_per_atom": 29.22, "magnetic_order": "none", "formation_energy_with_spin_orbit_eV_per_atom": -1.591, "band_gap_with_spin_orbit_eV": 0.0, "states_at_fermi_level_with_spin_orbit_per_eV_per_atom": 0.47, "dimensions_of_bonding": 3, "is_polar": false, "nearest_neighbours_Å": {"Ca–Te": 3.07, "Y–Te": 3.07}, "neighbours": {"Ca": "6 Te (2 at 3.07 and 4 at 3.09 Å) [CaTe₆ octahedron]", "Y1": "6 Te (4 at 3.07 and 2 at 3.08 Å) [YTe₆ octahedron]", "Y2": "6 Te at 3.08 Å [YTe₆ octahedron]", "Y3": "6 Te at 3.08 Å [YTe₆ octahedron]", "Te1": "1 Ca at 3.07 Å and 5 Y at 3.08 Å", "Te2": "5 Y (1 at 3.07 and 4 at 3.08 Å) and 1 Ca at 3.09 Å"}, "lowest_mixture_of_other_formulas": [{"formula": "YTe", "space_group": "P6_3/mmc", "share_of_atoms": 0.833, "formation_energy_eV_per_atom": -1.578, "structure_is_by_analogy": true}, {"formula": "CaTe", "space_group": "Fm-3m", "share_of_atoms": 0.167, "formation_energy_eV_per_atom": -1.927, "structure_is_from": "the Materials Project"}], "energy_above_that_mixture_meV_per_atom": 35}, "notes_on_the_results": {"notes": ["Through its 6 Te, Ca shares edges with 12 Y, and corners with 6 Y. Through their 6 Te, Y1 and Y3 each share edges with 2 Ca and 10 Y, and corners with 2 Ca and 4 Y (Y–Te–Y 179°). Through its 6 Te, Y2 shares edges with 3 Ca and 9 Y, and corners with 6 Y (Y–Te–Y 179°).", "The YTe in the mixture lies 35 meV per atom below a measured form, which is in space group Fm-3m (COD 9008769).", "No lower state came from starting with parallel or opposed spins."], "on_the_method": {"known_error": "On compounds with a large volume per atom in our tests, it missed measured formation enthalpies by 0.06 eV per atom and volumes by 1.7% on average. Its competing phases and elements may have used any of our builds. Put on one zero, their energies agreed within 0.13 meV per atom in nine of ten, but about one magnetic run in fifty ended in another state."}}, "run_times": {"relaxation_and_ground_state": ["The learned potential PET-MAD, first guess at the structure, which DFT may not use (12 atoms): 9 s on 4 vCPUs (AMD EPYC).", "r²SCAN+rVV10 single point (12 atoms, 3×3×3 k-mesh, spin-polarised): 23 s on 4 vCPUs (AMD EPYC).", "r²SCAN+rVV10 single point, 10 runs (12 atoms): from 8 s (96 k-points, light settings) to 17 s (96 k-points, spin-polarised, light settings) on 16 vCPUs (AMD EPYC), summing to 1.9 min.", "r²SCAN+rVV10 relaxation (12 atoms, 5×5×5 k-mesh, 5 steps): 18 s on 16 vCPUs (AMD EPYC).", "r²SCAN+rVV10 single point with band energies (12 atoms, 135 k-points, bands at 211 k-points): 22 s on 16 vCPUs (AMD EPYC).", "r²SCAN+rVV10 single point with density of states (12 atoms, 4×4×4 k-mesh, 8×8×8 k-mesh for the density of states): 17 s on 16 vCPUs (AMD EPYC).", "r²SCAN+rVV10+SOC single point with density of states (12 atoms, 4×4×4 k-mesh, 8×8×8 k-mesh for the density of states): 58 s on 16 vCPUs (AMD EPYC).", "Together these used 64 vCPU-minutes."]}}